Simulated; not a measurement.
{"formula": "TiW", "space_group": "P2_1/m", "property": "magnetic moments under pressure", "method": {"name": "r²SCAN, from cells of slightly less and more volume with the shape and atoms relaxed, at 0 K", "program": "dft", "known_error": "In our tests of r²SCAN on three strongly magnetic metals, the net moment's fall with pressure was within 12% of the measured one in two of them, but three times too small in YFe₂, and in 29 crystals whose d ln m/d ln V was 1 or more, another meta-GGA found no magnetic order in half, and typically differed by a factor of two in the rest."}, "notes": ["The values leave out spin–orbit coupling.", "The remaining notes are on the crystal's structure and ground state.", "r²SCAN can give a metal moments that are too large, or that the real one lacks, and can choose the wrong order."], "values": {"log_moment_slope_with_log_volume": 5.13, "hydrostatic_bulk_modulus_GPa": 188}, "structure": {"cell": {"a": 6.355, "b": 4.496, "c": 6.967, "beta": 103.06}, "sites": [["Ti", "2e", 0.0347, 0.25, 0.1675], ["Ti", "2e", 0.5488, 0.25, 0.1689], ["Ti", "2e", 0.7066, 0.25, 0.8269], ["W", "2e", 0.2067, 0.25, 0.8255], ["W", "2e", 0.373, 0.25, 0.5013], ["W", "2e", 0.8783, 0.25, 0.5069]], "relaxed_in": "r²SCAN", "starting_structure": "a calculated one from the Open Quantum Materials Database"}, "ground_state": {"method": "r²SCAN", "program": "dft", "energy_above_hull_meV_per_atom": 68, "magnetic_order": "antiferromagnetic"}, "notes_on_the_results": {"notes": ["With 2% less and more volume (steps of 0.02 in ln V), and the shape and atoms relaxed, in the same magnetic order, the pressure changes by +3.91 and −3.63 GPa, which is a bulk modulus of 188 GPa. Each 1% of volume changes a by 0.31%, b by 0.31% and c by 0.38%, and the angles too.", "The integral of the spin density's size, which is 0.29 μB per atom, changes by −11.34% when squeezed and by +9.16% when stretched, so d ln m/d ln V is 5.13.", "The remaining notes are on the crystal's structure and ground state.", "Another structure of this formula, one from OQMD in space group Cmmm, lies 22 meV per atom below the crystal."]}, "run_times": {"this_property": ["r²SCAN relaxation in a fixed cell, 7 runs (24 atoms, 252 k-points, spin-polarised): from 2.2 min (3 steps) to 4.1 min (5 steps) on 16 vCPUs (AMD EPYC), summing to 21 min."]}}